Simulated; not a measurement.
{"formula": "Mg2ZnBN3", "space_group": "P6_3/mmc", "property": "lattice thermal conductivity", "of": {"temperature_K": 600}, "method": {"name": "the phonons' Boltzmann equation with three-phonon, four-phonon and isotope scattering, and wave-like tunnelling between branches, on forces from r²SCAN", "program": "The DFT code, phono3py 4.13 and FourPhonon 1.3, with our own scripts for the force constants", "known_error": "In our test of r²SCAN near 300 K on 44 crystals that are bonded in three dimensions, it lay typically 13% above single crystals' measured values and 50% above polycrystals', and one in ten was off by a factor of 2."}, "notes": ["The conductivity is a mean over directions, for the perfect lattice as it is at 0 K, whether or not that survives to this temperature.", "The force constants were fitted to the forces in 56 randomly displaced supercells, with Born charges found by perturbation theory with r²SCAN.", "The strongest bonds set the cubic forces' share, which says little of a loosely held atom.", "The carriers' medians are weighted by the heat that each mode carries, and that of the free path needn't be the product of the other two. These medians follow whichever modes still carry the heat, so more scattering can raise them.", "The carriers' speed along a direction is only its part that way, and the figures that name no direction are of the mean.", "Branches are counted from the lowest at each wavevector.", "The phonons' mesh has 507 wavevectors, and a listed mode's share of the heat is that of all its equivalent wavevectors together. The modes nearest Γ also stand for the longer waves that the mesh misses, so their shares, and those of the lowest frequencies, depend on the mesh. The four-phonon rates are sampled at random, so the lifetime and share of a mode that is scattered mostly that way can be far off.", "Tunnelling between branches is in the conductivity, and is left out of the shares of the heat and of the medians.", "The grains' walls are taken to scatter every phonon. The values by axis within one grain include tunnelling.", "The crystal is taken as perfectly ordered, and any mixing of its elements on one kind of site, as in a solid solution, would usually lower the conductivity, and greatly if their masses differ widely.", "An element's sites are numbered in the order in which the structure lists them.", "Wavevectors q are in the reciprocal axes of the conventional cell.", "The remaining notes are on the crystal's structure and ground state.", "The gap in r²SCAN is typically 20 to 30% too narrow, by our tests."], "structure": {"cell": {"a": 3.444, "c": 16.479}, "sites": [["Mg", "4f", "1/3", "2/3", 0.1228], ["Zn", "2b", 0, 0, 0.25], ["B", "2a", 0, 0, 0], ["N", "2c", "1/3", "2/3", 0.25], ["N", "4e", 0, 0, 0.0811]], "relaxed_in": "r²SCAN", "starting_structure": "a calculated one, made by putting other elements into a structure from the Materials Project or the Crystallography Open Database and relaxing it with the learned potential PET-OMat"}, "values": {"conductivity_W_per_m_K": 14, "conductivity_by_axis_W_per_m_K": {"a": 17, "b": 17, "c": 7.2}, "isotopically_pure_conductivity_W_per_m_K": 15, "conductivity_in_100_nm_grains_W_per_m_K": 10, "conductivity_by_axis_within_one_100_nm_grain_W_per_m_K": {"a": 13, "b": 13, "c": 5.1}, "frequency_below_which_heat_is_carried_in_100_nm_grains_cm-1": {"50%": 166, "90%": 299}, "percent_of_heat_by_the_lowest_three_branches_in_100_nm_grains": 24, "lattice_thermal_diffusivity_mm2_per_s": 4.6, "isochoric_heat_capacity_MJ_per_m3_K": 3.01, "heat_carriers": {"median_free_path_nm": 16, "median_speed_km_per_s": 3.5, "median_lifetime_ps": 4.8, "percent_of_heat_capacity_that_carries_half_the_heat": 3.6}, "heat_carriers_along_the_best_direction": {"median_speed_km_per_s": 2.8, "median_lifetime_ps": 4.7, "percent_of_heat_capacity_that_carries_half_the_heat": 2.3}, "heat_carriers_along_the_worst_direction": {"median_speed_km_per_s": 2.7, "median_lifetime_ps": 5.5, "percent_of_heat_capacity_that_carries_half_the_heat": 0.78}, "frequency_below_which_heat_is_carried_cm-1": {"50%": 132, "90%": 270}, "percent_of_heat_by_frequency_cm-1": {"0 to 50": 13, "50 to 100": 26, "100 to 150": 16, "150 to 200": 18, "200 to 250": 13, "250 to 300": 6, "300 to 350": 3, "over 350": 5}, "percent_of_heat_by_branch": {"1": 13, "2": 10, "3": 8, "4": 9, "5": 11, "6": 5, "7 to 42": 44}, "modes_that_carry_the_most_heat": [{"branch": 4, "at": "q = (1/13, 0, 0)", "equivalent_wavevectors": 6, "frequency_cm-1": 65, "speed_km_per_s": 7.3, "lifetime_ps": 21, "percent_of_heat": 4.7}, {"branch": 1, "at": "q = (1/13, 0, 0)", "equivalent_wavevectors": 6, "frequency_cm-1": 28, "speed_km_per_s": 3.4, "lifetime_ps": 69, "percent_of_heat": 3.4}, {"branch": 2, "at": "q = (1/13, 0, 0)", "equivalent_wavevectors": 6, "frequency_cm-1": 32, "speed_km_per_s": 3.6, "lifetime_ps": 62, "percent_of_heat": 3.3}, {"branch": 3, "at": "q = (1/13, 0, 1/3)", "equivalent_wavevectors": 12, "frequency_cm-1": 53, "speed_km_per_s": 4.7, "lifetime_ps": 21, "percent_of_heat": 3.2}, {"branch": 5, "at": "q = (1/13, 0, 1/3)", "equivalent_wavevectors": 12, "frequency_cm-1": 75, "speed_km_per_s": 6.2, "lifetime_ps": 12, "percent_of_heat": 3.1}, {"branch": 1, "at": "q = (1/13, 0, 1/3)", "equivalent_wavevectors": 12, "frequency_cm-1": 38, "speed_km_per_s": 3.4, "lifetime_ps": 29, "percent_of_heat": 2.3}, {"branch": 4, "at": "q = (1/13, 0, 1/3)", "equivalent_wavevectors": 12, "frequency_cm-1": 69, "speed_km_per_s": 5.3, "lifetime_ps": 13, "percent_of_heat": 1.8}, {"branch": 1, "at": "q = (1/13, 1/13, 1/3)", "equivalent_wavevectors": 12, "frequency_cm-1": 61, "speed_km_per_s": 3.6, "lifetime_ps": 17, "percent_of_heat": 1.2}], "heat_capacity_weighted_anharmonic_linewidth_percent_of_frequency": 1.6, "cubic_forces_at_classical_thermal_displacements_percent_of_harmonic": 24, "four_phonon_percent_of_heat_carrying_phonons_scattering": 16, "tunnelling_percent_of_conductivity": 2}, "ground_state": {"method": "r²SCAN", "program": "dft", "energy_above_hull_meV_per_atom": 12, "magnetic_order": "none"}, "notes_on_the_results": {"notes": ["The conductivity would be 24% higher without four-phonon scattering, and 3% lower in the relaxation-time approximation.", "Our own correction for the longest sound waves, which phono3py's mesh samples poorly, gives 10% of the conductivity.", "By the fitted force constants, the lowest optical mode at Γ is 42 cm⁻¹, moving the atoms mostly perpendicular to c, with 48% of its kinetic energy on Zn, 26% on Mg and 26% on N (16% on N2); and the lowest mode of the waves that double the cell, at A, is 28 cm⁻¹, moving the atoms mostly perpendicular to c, with 42% of its kinetic energy on Zn, 28% on Mg and 26% on N (17% on N2). Under 40 cm⁻¹ the fit can be off by tens of cm⁻¹, and can hide a weak instability. A mode can be low because its atoms are heavy, so these shares needn't show which atom is held most loosely.", "A separate calculation of its harmonic spectrum, by frozen waves, found no imaginary mode at its own wavevectors."]}, "run_times": {"this_property": ["Drawing of randomly displaced supercells: 1 s on 4 vCPUs (AMD EPYC).", "r²SCAN single point, 11 runs: from 7 s (56 atoms, 9 k-points) to 30 s (70 atoms, 24 k-points) on 16 vCPUs, summing to 2.3 min.", "r²SCAN single point, 49 runs: from 11 s (42 atoms, 10 k-points) to 75 s (70 atoms, 24 k-points) on 4 vCPUs, summing to 23 min.", "r²SCAN DFPT permittivity and Born charges with their ground state (14 atoms, 162 k-points, 432-point k-mesh for the density and further k-points of its own for the field's response): 49 s on 16 vCPUs (AMD EPYC).", "phono3py and FourPhonon, phonon Boltzmann transport with three-phonon scattering and randomly sampled four-phonon processes, after a fit of force constants to given forces (14 atoms, 507 three-phonon q-points): 2.7 min on 16 vCPUs (AMD EPYC).", "Together these used 3.1 vCPU-hours."]}}